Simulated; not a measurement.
{"formula": "ZnAl2Se4", "space_group": "Fd-3m", "property": "effective masses", "method": {"name": "r²SCAN without spin–orbit coupling or phonons, as the bare bands' conductivity masses, averaged over each edge's carriers at 300 K", "program": "The DFT code and BoltzTraP2 26.3.1", "known_error": "In our tests against HSE06 with spin–orbit coupling, r²SCAN's mean masses were 8% off for the electrons of 12 semiconductors and 13% off for the holes of nine, which were mostly too light."}, "notes": ["The distance to the next band is the least at one k-point, among the states within 0.1 eV of the edge.", "Coordinates of k are in the reciprocal axes of the conventional cell.", "The remaining notes are on the crystal's structure and ground state.", "A real form can lie above another if it is made at high pressure or temperature. DFT can also misrank two forms, as r²SCAN puts rutile above anatase, and hcp Co above bcc.", "The gap in r²SCAN is typically 20 to 30% too narrow, by our tests."], "caution": "Some of these results are doubtful; see the notes after them.", "values": {"electron_mass_mₑ": 0.41, "electron_density_of_states_mass_mₑ": 1.0, "effective_density_of_conduction_states_at_300_K_per_cm3": 2.5e+19, "conduction_bottom_at": "Γ", "distance_to_the_next_conduction_band_eV": 0.0, "hole_mass_mₑ": 0.56, "hole_density_of_states_mass_mₑ": 4.4, "effective_density_of_valence_states_at_300_K_per_cm3": 2.3e+20, "valence_top_at": "near k = (0.4, 0.4, 0)", "distance_to_the_next_valence_band_eV": 0.0}, "structure": {"origin_choice": 2, "cell": {"a": 10.592}, "sites": [["Zn", "8a", 0.125, 0.125, 0.125], ["Al", "16d", 0.5, 0.5, 0.5], ["Se", "32e", 0.259, 0.259, 0.259]], "relaxed_in": "r²SCAN", "starting_structure": "a calculated one from the Materials Project"}, "ground_state": {"method": "r²SCAN", "program": "dft", "energy_above_hull_meV_per_atom": 42, "magnetic_order": "none"}, "notes_on_the_results": {"notes": ["Four bands meet at the conduction bottom.", "With spin–orbit coupling the valence top is at Γ, so the holes' masses may differ from these.", "The remaining notes are on the crystal's structure and ground state.", "The crystal lies 42 meV per atom above another structure of this formula, a measured one (COD 1537366) in space group I-4."]}, "run_times": {"this_property": ["r²SCAN single point with band energies (14 atoms, 3×3×3 k-mesh, bands at 16 k-points): 9 s on 4 vCPUs (AMD EPYC).", "r²SCAN single point with band energies, 5 runs (14 atoms, 3×3×3 k-mesh): from 10 s (bands at 84 k-points) to 20 s (bands at 320 k-points) on 16 vCPUs, summing to 82 s.", "BoltzTraP2, band interpolation and Boltzmann transport (14 atoms, 11 bands, 573 irreducible k-points): 13 s on 4 vCPUs (AMD EPYC).", "Together these used 23 vCPU-minutes."]}}